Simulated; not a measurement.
{"formula": "Na4ErY3Se8", "space_group": "R-3m", "property": "band gap", "method": {"name": "HSE06, without phonons or spin–orbit coupling", "program": "our DFT code", "known_error": "In our tests on six semiconductors with 4f electrons in the core, HSE06's gap was narrower than the measured one, mostly an edge of absorption, by 0.35 eV on average and by up to 0.6."}, "notes": ["Whether the gap is direct is left open, since the calculated cell is nearly 4 copies of a smaller one, whose bands it folds together.", "Real 4f levels can lie within the gap, and absorb light below it.", "The remaining notes are on the crystal's structure and ground state.", "Er is calculated as trivalent, with its 4f electrons held in the core, so their moment and levels are left out. Its PAW file is pslibrary's, regenerated with an added f projector that was set by agreement with VASP."], "structure": {"cell": {"a": 8.202, "c": 20.602}, "sites": [["Na", "3a", 0, 0, 0], ["Na", "9e", 0.5, 0, 0], ["Er", "3b", 0, 0, 0.5], ["Y", "9d", 0.5, 0, 0.5], ["Se", "6c", 0, 0, 0.2445], ["Se", "18h", 0.1654, 0.8346, 0.5774]], "relaxed_in": "r²SCAN+rVV10", "starting_structure": "a calculated one from the Alexandria database"}, "values": {"band_gap_eV": 2.66, "gap_type": null, "least_direct_gap_eV": null}, "ground_state": {"method": "r²SCAN+rVV10", "program": "our DFT code", "energy_above_hull_meV_per_atom": 0, "band_gap_eV": 2.2, "magnetic_order_without_4f_moments": "none"}, "run_times": {"this_property": ["Our DFT code, HSE06 single point with band energies (16 atoms, 3×3×3 k-mesh, bands at 2 k-points): 87 s on 16 vCPUs (Intel Xeon)."]}}